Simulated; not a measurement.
{"step": "BHCl* → BCl* + H*", "face": "Ir(111)", "about": "Part of a network of reactions for the thermal atomic layer deposition of Ir on itself. The slab was cut from the crystal at rev-vdW-DF2's lattice (a = 3.859 Å), and is 11.1 Å thick, with its lowest 67% of atoms held. In rev-vdW-DF2's tests of this slab with Cl, CO and an adatom, a finer k-mesh than the energies' moved an energy of adsorption by up to 0.02 eV (1.0%), a wider cell (where the site was the same) by 0.05 eV (2.3%), and more held layers by 0.06 eV (2.9%), where the percentages are of those energies' mean size.", "method": "Plane-wave PAW DFT in our DFT code. rev-vdW-DF2 made the structures and vibrations, from starts that learned potentials proposed, and r²SCAN+rVV10, optB88-vdW and RPBE are single points on those structures. optB88-vdW is close kin to rev-vdW-DF2, so their agreement shows little, and RPBE has no dispersion, so it binds large fragments too weakly. A star marks what is adsorbed. Each fragment is alone in its cell on a clean face, where a film that grows is crowded and rough. Energies are electronic, with no zero-point energy unless they say so. The slab is Ir96, with its lowest 64 atoms held, in a cell of 1.03 nm² by 27.5 Å, with a dipole correction. Its k-mesh is 2×2 shifted for structures and 3×3 shifted for energies, which are extrapolated from a Gaussian smearing of 0.2 eV. Each energy had a search for lower electronic states. rev-vdW-DF2's also tested for a magnet, and the other methods have spin only where it found one. Wavenumbers are with the slab held still, so by the reduced mass the stretch of a bond to one of its atoms is too low, by up to about half where that atom is much the lighter. Reactants and products are each at their lowest found, and apart, from runs that aren't among those timed here. Atoms count as bonded within 1.22 times the sum of their covalent radii plus 0.1 Å, and hollows of different stacking aren't told apart.", "search": "The learned potential PET-MAD began 18 scans and 40 guesses with the bonds half made, and refined the lowest, which it also tried at 24 other places. Another learned potential climbed from 32 copies of the lowest tops. DFT tried 2 of the lowest paths, and a lower one may exist. Moves between sites and conformers are taken to be faster than the step. One calculator jumped between all these structures, which is the likely cause of any warning on its trajectory's energy.", "known_errors": ["Against 15 barriers of small molecules on Ru, Rh, Ir and NiAl, derived from measurements (three are those of functionals that match molecular beams, one of them RPBE), the mean absolute error was 0.41 eV (46% of the mean size) in rev-vdW-DF2, 0.50 (55%) in r²SCAN+rVV10, 0.35 (39%) in optB88-vdW and 0.16 (18%) in RPBE. On average rev-vdW-DF2 put the 7 from the gas 0.56 eV (77%) too low, the 5 splittings on the surface 0.29 eV (31%) too low and the 3 recombinations 0.28 eV (22%) too high. In rev-vdW-DF2, 29 differences between them of over 0.2 eV (0.87 on average) were 58% off, and 86% had the right sign. So rev-vdW-DF2 missed our pass mark (0.2 eV and 25%, with differences under 50% off and 85% right in sign). RPBE met it. Trends between faces are barely tested. No measured case had a halogen, a precursor or a large ligand, or was on Mo or a silicide.", "A random 162 steps were searched again on PET-MAD alone, about three times as hard and from another seed. In rev-vdW-DF2 its top was over 0.1 eV lower (about 14% of a typical barrier) in 24, and that much higher in 11. Only 10 of the lower ones were converged saddles that lead to the products, and those were at most 0.5 eV lower.", "As a test of the program alone, VASP made r²SCAN+rVV10 single points on the same structures for 1099 steps of smaller fragments without spin. Its barriers differed from our DFT code's by a mean 0.004 eV (0.6% of their mean size), and by at most 0.03."], "outcome": "The top is a saddle that was converged on DFT's forces, with a negative curvature along its mode. DFT relaxations from its two sides gave the structures before and after it. Those could stop at 0.05 eV/Å, so either may be a shelf and no true minimum. The saddle's mode hardly changes the reacting B–H distance, so it's mainly another motion, such as a turn, a slide or an approach to the slab.", "top_above_the_reactants_eV": {"rev-vdW-DF2": 0.13, "r²SCAN+rVV10": 0.11, "optB88-vdW": 0.16, "RPBE": 0.13, "range": "0.05 eV, 38% of their mean size (0.05 eV without RPBE)"}, "reaction_energy_eV": {"rev-vdW-DF2": -1.0, "r²SCAN+rVV10": -1.1, "optB88-vdW": -0.96, "RPBE": -1.14, "range": "0.18 eV, 17% of their mean size (0.14 eV without RPBE)", "signs": "agree"}, "rates": {"about": "By transition-state theory, at kT/h over the highest in free energy of the top and the two sides, with no tunnelling, diffusion or count of equivalent paths. Where two fragments meet, a constant is per site, and is to be multiplied by both coverages. The adsorbate's atoms vibrate harmonically on a rigid slab, with imaginary modes and those under 50 cm⁻¹ raised to that, which understates the entropy of what is loosely bound.", "°C": [200, 300, 400], "forward": {"rev-vdW-DF2_zero_point_change_to_the_top_eV": -0.03, "rev-vdW-DF2_prefactor_over_the_top_at_300_°C_per_s": "7.3e+12", "log10_rate_constant_per_s": {"rev-vdW-DF2": [11.8, 12.0, 12.2], "r²SCAN+rVV10": [12.0, 12.2, 12.3], "optB88-vdW": [11.4, 11.7, 11.9], "RPBE": [11.8, 12.0, 12.2], "range": [0.6, 0.5, 0.4], "range_without_RPBE": [0.6, 0.5, 0.4]}}, "backward": {"rev-vdW-DF2_zero_point_change_to_the_top_eV": 0.01, "rev-vdW-DF2_prefactor_over_the_top_at_300_°C_per_s": "3.9e+12", "log10_rate_constant_per_s": {"rev-vdW-DF2": [0.4, 2.6, 4.1], "r²SCAN+rVV10": [-0.4, 1.9, 3.5], "optB88-vdW": [0.5, 2.6, 4.1], "RPBE": [-1.0, 1.4, 3.1], "range": [1.5, 1.2, 1.0], "range_without_RPBE": [0.9, 0.7, 0.6]}}}, "in_rev-vdW-DF2": {"apart": {"BHCl*": "B to 2 Ir; Cl to 1 Ir", "BCl*": "B to 3 Ir", "H*": "H to 1 Ir"}, "along_the_path": {"before": {"eV_against_the_top_on_the_structures_mesh": -0.11, "parting_B1–H2_Å": 1.2, "bonded": "B to 2 Ir; Cl to 1 Ir"}, "top": {"eV_against_the_top_on_the_structures_mesh": 0.0, "parting_B1–H2_Å": 1.22, "bonded": "B to 3 Ir; Cl to 1 Ir"}, "after": {"eV_against_the_top_on_the_structures_mesh": -1.14, "parting_B1–H2_Å": 2.21, "bonded": "B to 3 Ir; H to 1 Ir"}}, "at_the_top": {"bonds_to_the_slab_Å": {"B1–Ir(s)": [2.1, 2.2, 2.47], "Cl3–Ir(s)": [2.45]}, "own_bonds_Å": {"B1–H2": 1.22, "B1–Cl3": 1.92}, "bader_charge_e": 0.04, "bader_charges_e": {"B1": 1.03, "H2": -0.49, "Cl3": -0.5}, "work_function_eV": {"clean": 5.75, "with_it": 5.58}, "d_band_centre_of_the_bonded_atoms_when_clean_eV": -2.13, "largest_move_of_a_slab_atom_Å": 0.1, "wavenumbers_cm-1": "311i 91 104 228 333 452 536 848 2392", "structure_Å": "B1 0.00 0.00 1.62; H2 0.53 -0.77 2.40; Cl3 -0.16 1.70 2.50; Ir(s) -1.35 -0.50 0.09; Ir(s) 1.46 -0.50 0.06; Ir(s) 0.04 1.93 0.07"}}, "run_times": ["a search for a fragment's poses with the learned potential PET-MAD (99 atoms): 144 s on 16 vCPUs (AMD EPYC).", "a search for a step's saddles with the learned potential PET-MAD (99 atoms): 907 s on 16 vCPUs (AMD EPYC).", "rev-vdW-DF2 search for a saddle and its ends in our DFT code, with the learned potential PET-MAD choosing the steps (99 atoms): 792 s on 16 vCPUs (AMD EPYC).", "rev-vdW-DF2 relaxation of a slab in our DFT code (96 atoms): 58 s on 16 vCPUs (AMD EPYC).", "rev-vdW-DF2 single point on a slab in our DFT code, with a search for lower electronic states, 3 runs (96 to 99 atoms): 30 to 1,364 s each on 16 vCPUs (AMD EPYC, Intel Xeon).", "r²SCAN+rVV10 single point on a slab in our DFT code, with a search for lower electronic states, 2 runs (96 to 99 atoms): 206 to 1,054 s each on 16 vCPUs (AMD EPYC, Intel Xeon).", "optB88-vdW single point on a slab in our DFT code, with a search for lower electronic states, 2 runs (96 to 99 atoms): 52 to 93 s each on 16 vCPUs (AMD EPYC).", "RPBE single point on a slab in our DFT code, with a search for lower electronic states, 2 runs (96 to 99 atoms): 39 to 102 s each on 16 vCPUs (AMD EPYC, Intel Xeon).", "searches for saddles and their ends with a learned potential, and not DFT (99 atoms): 10 s on one shared H100.", "rev-vdW-DF2 force constants of an adsorbate by finite differences in our DFT code (99 atoms): 1,371 s on 16 vCPUs (Intel Xeon)."]}